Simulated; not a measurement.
{"formula": "Ce6TaO12", "space_group": "R-3", "property": "relaxed structure and formation energy", "method": {"name": "r²SCAN+U (U = 1 eV on Ce)", "program": "dft", "known_error": "On oxides and halides of Ce and uranium in our tests, it missed measured formation enthalpies by 0.04 eV per atom on average."}, "notes": ["A learned potential took the relaxation's first steps, and DFT finished it. No distortion of lower symmetry was looked for, except any that an order of spins or orbitals brings, so the crystal may be unstable against one.", "The values with spin–orbit coupling rest on a further run, with no atom moved and the spins started along c. All the others leave it out.", "The hull is built from a list of measured and predicted phases of these elements, in the same method. Most of those were relaxed by a learned potential and then loosely by DFT, which in a few left the potential's cell as it was.", "The energies of the metals with a U, and of O₂, F₂ and Cl₂, each have a shift that is fitted to measured formation enthalpies.", "The states at the Fermi level are averaged over about 0.1 eV.", "A label such as O1 counts that element's sites, in the structure's order.", "The formation energy is relative to Ce's fitted energy, bcc Ta and O₂'s fitted energy.", "Our list of phases has no other structure of this formula, so none was compared.", "The electrons with a U may settle in several states, and this is the lowest that a search found in this cell. The moment on Ce is the spin alone, without the orbital moment, which opposes the spin and is usually larger.", "The formation energy isn't corrected for spin–orbit coupling.", "r²SCAN+U can choose the wrong magnetic order, or give one to a crystal that really has none."], "caution": "Some of these results are doubtful; see the notes after them.", "structure": {"cell": {"a": 10.168, "c": 9.719}, "sites": [["Ce", "18f", 0.0483, 0.2567, 0.6525], ["Ta", "3a", 0, 0, 0], ["O", "18f", 0.0355, 0.2251, 0.402], ["O", "18f", 0.0398, 0.1855, 0.8916]], "relaxed_in": "r²SCAN+U (U = 1 eV on Ce)", "before_relaxation": {"source": "a calculated one from the Alexandria database", "space_group": "R-3", "cell": {"a": 10.157, "c": 9.709}, "sites": [["Ce", "18f", 0.0486, 0.257, 0.6526], ["Ta", "3a", 0, 0, 0], ["O", "18f", 0.0356, 0.2249, 0.4018], ["O", "18f", 0.039, 0.1877, 0.8916]]}}, "values": {"formation_energy_eV_per_atom": -3.785, "energy_above_hull_meV_per_atom": 0, "band_gap_eV": 0.0, "states_at_fermi_level_per_eV_per_atom": 0.94, "unenhanced_sommerfeld_coefficient_mJ_per_K2_per_mol_of_atoms": 2.21, "density_g_per_cm3": 6.95, "volume_Å3_per_atom": 15.27, "magnetic_order": "ferromagnetic", "kind_of_order_is_decided_in_this_method": false, "net_moment_μB_per_formula_unit": 5.0, "band_gap_with_spin_orbit_eV": 0.0, "states_at_fermi_level_with_spin_orbit_per_eV_per_atom": 0.94, "dimensions_of_bonding": 3, "is_polar": false, "nearest_neighbours_Å": {"Ta–O": 2.02, "Ce–O": 2.28}, "neighbours": {"Ce": "7 O at 2.28 to 2.68 Å", "Ta": "6 O at 2.02 Å [TaO₆ octahedron, angles 85 to 95°]", "O1": "4 Ce at 2.28 to 2.45 Å", "O2": "1 Ta at 2.02 Å and 3 Ce (1 at 2.42, 1 at 2.52 and 1 at 2.68 Å)"}, "shortest_distances_of_other_pairs_Å": {"Ce–Ta": 3.7, "Ce–Ce": 3.71}, "lowest_mixture_of_other_formulas": [{"formula": "Ce3TaO7", "space_group": "Cmcm", "share_of_atoms": 0.579, "formation_energy_eV_per_atom": -3.746, "structure_is_from": "the Materials Project"}, {"formula": "Ce7O12", "space_group": "R-3", "share_of_atoms": 0.333, "formation_energy_eV_per_atom": -3.819, "structure_is_from": "the Materials Project"}, {"formula": "Ce2O3", "space_group": "Ia-3", "share_of_atoms": 0.088, "formation_energy_eV_per_atom": -3.795, "structure_is_from": "the Materials Project"}], "energy_above_that_mixture_meV_per_atom": -10}, "notes_on_the_results": {"notes": ["One compound that might be among its lowest competing phases, Ce₁₆O₂₇ (from the Materials Project, space group P1, with 86 atoms in its primitive cell), went uncalculated, so the energy above the hull may be too low.", "Through its 7 O, Ce shares edges with 8 Ce and 1 Ta, and corners with 2 Ce and 1 Ta. Through its 6 O, Ta shares edges with 6 Ce, and corners with 6 Ce.", "The relaxed crystal is itself among the listed phases, one from Alexandria.", "The magnetic order is undecided, since the lowest states are too close to rank with confidence.", "Occupations of the f shells' natural orbitals, out of 1 for each spin, with U = 1 eV on Ce: Ce, majority 0.82, 0.06, 0.03 × 2, 0.02 × 2, 0.01 and minority 0.05, 0.02 × 3, 0.01 × 3.", "Its Fermi level lies less than 0.1 eV below a gap of about 1.3 eV, with 1 hole between them for every 19 atoms.", "The crystal comes out as a metal with its U, which suits insulators: a U favours moments, and an order of charges or orbitals that would open a gap can be missed."]}, "run_times": {"relaxation_and_ground_state": ["The learned potential PET-MAD, first guess at the structure, which DFT may not use (19 atoms): 14 s on 4 vCPUs (AMD EPYC).", "r²SCAN+U single point, 5 runs (19 atoms): from 36 s (3×3×3 k-mesh, spin-polarised, light settings) to 3.9 min (54 k-points, spin-polarised) on 4 vCPUs (Intel Xeon), summing to 7.8 min.", "r²SCAN+U single point, 20 runs (spin-polarised): from 15 s (19 atoms, 100 k-points, light settings) to 8.4 min (19 atoms, 81 k-points, light settings) on 16 vCPUs, summing to 52 min.", "r²SCAN+U single point (38 atoms, 160 k-points, spin-polarised): 13 min on 32 vCPUs (Intel Xeon).", "r²SCAN+U search for the lowest filling of the orbitals, 2 runs (19 atoms, 3×3×3 k-mesh, spin-polarised, light settings): 48 s to 4.5 min each on 4 vCPUs (Intel Xeon).", "r²SCAN+U relaxation (19 atoms, 160 k-points, spin-polarised, 8 steps): 3.2 min on 16 vCPUs (AMD EPYC).", "r²SCAN+U single point, with its SCF unconverged (19 atoms, 81 k-points, spin-polarised, light settings): 2.6 min on 16 vCPUs (AMD EPYC).", "r²SCAN+U single point with band energies, 3 runs (19 atoms, 320 k-points, spin-polarised): from 46 s (bands at 19 k-points) to 81 s (bands at 138 k-points) on 16 vCPUs (AMD EPYC), summing to 3.1 min.", "r²SCAN+U single point with density of states (19 atoms, 81 k-points, 648-point k-mesh for the density of states, spin-polarised): 60 s on 16 vCPUs (Intel Xeon).", "r²SCAN+U+SOC single point with density of states (19 atoms, 81 k-points, 648-point k-mesh for the density of states): 12 min on 16 vCPUs (Intel Xeon).", "Together these used 28 vCPU-hours."]}}